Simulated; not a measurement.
{"formula": "Ba2Rh3", "space_group": "Cmce", "property": "electric field gradients and quadrupole couplings", "method": {"name": "r²SCAN", "program": "dft", "known_error": "In our tests on 74 crystals, 83 quadrupole couplings of various elements lay typically 10% from the measured ones, and within 25% four times in five, though small ones can be far off."}, "notes": ["The gradients are for atoms at rest. Vzz is the tensor's principal value of largest size. A coupling is the size of eQVzz/h, for the isotope's tabulated quadrupole moment Q (Stone, IAEA, INDC(NDS)-0833, 2021). A site's number counts its element's sites in the structure's order."], "caution": "Some of these results are doubtful; see the notes after them.", "values": {"sites": {"Ba": {"Vzz_1e21_V_per_m2": -9.41, "asymmetry": 0.75, "Vzz_axis": "at 54° to its shortest bond (to Rh)", "isotope": "137Ba", "quadrupole_coupling_size_MHz": 53.7, "highest_NQR_line_MHz": 29.3}, "Rh1": {"Vzz_1e21_V_per_m2": 2.97, "asymmetry": 0.05}, "Rh2": {"Vzz_1e21_V_per_m2": -6.09, "asymmetry": 0.51}}}, "structure": {"cell": {"a": 5.433, "b": 11.072, "c": 8.116}, "sites": [["Ba", "8f", 0, 0.1563, 0.4061], ["Rh", "4a", 0, 0, 0], ["Rh", "8e", 0.25, 0.4223, 0.25]], "relaxed_in": "r²SCAN", "starting_structure": "a calculated one from the Open Quantum Materials Database"}, "ground_state": {"method": "r²SCAN", "program": "dft", "energy_above_hull_meV_per_atom": 3, "magnetic_order": "none"}, "notes_on_the_results": {"notes": ["At Rh1 and Rh2, a coarser mesh of k-points may change the gradient by up to a quarter, or by 0.04 × 10²¹ V/m² where it is small."]}, "run_times": {"this_property": ["r²SCAN single point with electric field gradients, 2 runs (10 atoms): 15 s (768 k-points) and 29 s (1,728 k-points) on 16 vCPUs (AMD EPYC)."]}}